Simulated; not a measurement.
{"fragment": "Ru(PhEt)(chd)", "formula": "RuC14H18", "covered_by": "PhEt*, 2 in the cell, or 1.3 a nm²", "abbreviations": {"PhEt": "ethylbenzene, C8H10", "chd": "1,3-cyclohexadiene, C6H8"}, "face": "Ru(0001)", "about": "Part of a network of reactions for the thermal atomic layer deposition of Ru on itself. The slab was cut from the crystal at rev-vdW-DF2's lattice (a = 2.711, c = 4.276 Å), and is 6.4 Å thick, with its lowest 50% of atoms held. In rev-vdW-DF2's tests of this slab with Cl, CO and an adatom, a finer k-mesh than the energies' moved an energy of adsorption by up to 0.01 eV (0.5%), a wider cell (where the site was the same) by 0.01 eV (0.6%), and more held layers by 0.07 eV (3.3%), where the percentages are of those energies' mean size.", "method": "Plane-wave PAW DFT in our DFT code. rev-vdW-DF2 made the structures and vibrations, from starts that learned potentials proposed, and r²SCAN+rVV10, optB88-vdW and RPBE are single points on those structures. optB88-vdW is close kin to rev-vdW-DF2, so their agreement shows little. RPBE has no dispersion, so it binds large fragments too weakly, to the slab and to each other. A star marks what is adsorbed. Energies are electronic, with no zero-point energy unless they say so. PET-MAD ran with D3 dispersion. The slab is Ru100, with its lowest 50 atoms held, in a cell of 1.59 nm² by 30 Å, with a dipole correction. Its k-mesh is 2×2 shifted for structures and 3×3 shifted for energies, which are extrapolated from a Gaussian smearing of 0.2 eV. Each energy had a search for lower electronic states. rev-vdW-DF2's also tested for a magnet, and the other methods have spin only where it found one. In a bond or a structure the slab's atoms are marked (s) and the layer's (l), and z is from the slab's highest atom under the layer alone. Atoms count as bonded within 1.22 times the sum of their covalent radii plus 0.1 Å, and hollows of different stacking aren't told apart. Wavenumbers are with the slab held still, so by the reduced mass the stretch of a bond to one of its atoms is too low, by up to about half where that atom is much the lighter. The layer is held still too, so the stretch of a heavy atom's bond to one of its light atoms can be several times too low. The layer's copies are spectators, and whatever the equation names is added to them. Every structure has that same count, which stay whole on the slab but are arranged anew, and its energy is taken against the layer alone, as its own search arranged it, which needn't be the lowest way. What is added can squeeze the spectators into the rest of a small cell, which can cost more than on a wide face at this coverage. Only a metal atom that is added, bare or in a complex, may bond to spectators, and not if one of its ligands is their like. Any other bond to one counts as another species, and so as another step. Whether such a layer would form, or last at a process's temperature, isn't tested here.", "the_layer_alone_in_rev-vdW-DF2": {"copies_by_their_bonds": {"C to 1 Ru (×5)": 2}}, "known_errors": ["Against 9 binding energies of H, O and small molecules on Ru, Rh and Ir, derived from measurements, the mean absolute error was 0.33 eV (29% of the mean size) in rev-vdW-DF2, 0.49 (43%) in r²SCAN+rVV10, 0.33 (29%) in optB88-vdW and 0.29 (25%) in RPBE. In rev-vdW-DF2, all of them were too strong. RPBE's error is mostly that of NH₃ and two alkanes, which it binds too weakly or not at all. In rev-vdW-DF2, 7 differences between them of over 0.2 eV (0.61 on average) were 25% off, and 100% had the right sign. So rev-vdW-DF2 missed our pass mark (0.2 eV and 25%, with differences under 50% off and 85% right in sign). Trends between faces are barely tested. No measured case had a halogen, a precursor or a large ligand, or was on Mo or a compound.", "In all 26 whole reactions that were checked against tabulated enthalpies (of metal halides, carbonyls and RuO₄), all four methods put the way from the gaseous precursor to the film too far uphill, by a mean 1.6 to 1.9 eV a molecule (47% to 57% of the mean size). Their spread doesn't show this error, and how it's shared among the steps is unknown.", "That check is of clean faces. Among spectators only two values were checked, water's binding among O on Ru and CO's barrier to burning among O on Rh (with 0.44 of a layer, against the measured 0.5), and the mean absolute error was 0.18 eV (20% of the mean size) in rev-vdW-DF2, 0.33 (37%) in r²SCAN+rVV10, 0.18 (21%) in optB88-vdW and 0.27 (30%) in RPBE. These are too few for a pass.", "A lower arrangement may exist. A fragment that is no step's reactant has seldom had such a start.", "Of 161 random states and tops on covered faces, a search twice as long from another seed found one lower by over 0.1 eV for 29 (18%), by 1.12 eV at most, and only a higher one for 25. It found one for 1 of the 2 that had none.", "In 14 random cases with no spin in the narrower cells, VASP's r²SCAN+rVV10 gave the saddles' heights over their two ends within 0.008 eV of this program's on average (1.0% of their mean size), and 0.04 eV at worst."], "search": "The learned potential PET-MAD relaxed 56 starts, and then 32 changes to the lowest. The starts brought the free molecule down onto the layer or into a hole in it, or took its poses from the clean face, so a lower form may lie behind a barrier. Another learned potential relaxed the lowest again. DFT relaxed 5 of the proposed structures.", "reaction": "Ru(PhEt)(chd)(g) → Ru(PhEt)(chd)*", "its_energy_eV": {"covered": {"rev-vdW-DF2": -1.26, "r²SCAN+rVV10": -1.61, "optB88-vdW": -1.38, "RPBE": 1.14, "range": "2.75 eV, 204% of their mean size (0.35 eV without RPBE)", "signs": "differ, but only by RPBE's"}, "clean": {"rev-vdW-DF2": -1.94, "r²SCAN+rVV10": -2.39, "optB88-vdW": -1.85, "RPBE": 0.39}}, "rise_from_the_clean_face_eV": {"rev-vdW-DF2": 0.68, "r²SCAN+rVV10": 0.78, "optB88-vdW": 0.46, "RPBE": 0.75, "range": "0.32 eV, 48% of their mean size (0.32 eV without RPBE)", "signs": "agree"}, "in_rev-vdW-DF2": {"bonded": "C to 1 Ru (×5)", "bonded_on_the_clean_face": "C to 1 Ru (×4)", "bonds_to_the_slab_Å": {"C10–Ru(s)": [2.27], "C12–Ru(s)": [2.44], "C14–Ru(s)": [2.21], "C16–Ru(s)": [2.41], "C18–Ru(s)": [2.28]}, "own_bonds_Å": {"C2–C6": 1.52, "Ru1–C9": 2.12, "C6–C9": 1.5, "Ru1–C10": 2.33, "C9–C10": 1.46, "Ru1–C12": 2.32, "C10–C12": 1.47, "Ru1–C14": 2.25, "C12–C14": 1.47, "Ru1–C16": 2.33, "C14–C16": 1.47, "Ru1–C18": 2.35, "C9–C18": 1.46, "C16–C18": 1.47, "Ru1–C20": 2.12, "Ru1–C22": 2.12, "C20–C22": 1.43, "Ru1–C24": 2.13, "C22–C24": 1.44, "C24–C26": 1.52, "C26–C29": 1.54, "Ru1–C32": 2.14, "C20–C32": 1.44, "C29–C32": 1.52}, "bader_charge_e": -0.28, "bader_charges_e": {"Ru1": 0.66, "C2": 0.02, "C6": 0.04, "C9": -0.06, "C10": -0.16, "C12": -0.17, "C14": -0.21, "C16": -0.16, "C18": -0.16, "C20": -0.11, "C22": -0.11, "C24": -0.11, "C26": 0.06, "C29": 0.06, "C32": -0.11}, "work_function_eV": {"the_layer_alone": 3.92, "with_it": 3.52}, "wavenumbers_cm-1": "29 45 55 60 67 81 101 118 121 141 173 191 214 236 251 279 291 360 392 403 406 427 444 466 498 513 525 544 571 616 657 697 743 780 782 800 810 827 832 843 859 863 870 882 910 929 944 963 980 992 1006 1039 1047 1048 1061 1079 1090 1120 1140 1160 1216 1219 1234 1236 1255 1280 1293 1305 1323 1328 1346 1351 1377 1385 1394 1406 1410 1434 1436 1440 1447 2637 2889 2900 2902 2932 2940 2958 2970 2978 3007 3009 3011 3039 3054 3057 3063 3074 3074", "to_the_nearest_spectators_Å": ["H17–H(l) 2.15", "H5–H(l) 2.16"], "structure_Å": "Ru1 0.00 0.00 3.99; C2 3.84 0.67 3.59; H3 4.66 1.29 3.98; H4 3.52 -0.02 4.39; H5 4.26 0.07 2.76; C6 2.71 1.54 3.08; H7 2.43 2.32 3.82; H8 3.08 2.13 2.19; C9 1.45 0.82 2.68; C10 1.47 -0.58 2.28; H11 2.31 -1.21 2.58; C12 0.18 -1.27 2.05; H13 0.14 -2.35 2.23; C14 -1.08 -0.53 2.09; H15 -2.02 -1.03 2.36; C16 -1.00 0.94 2.10; H17 -1.91 1.49 2.33; C18 0.28 1.62 2.31; H19 0.26 2.66 2.66; C20 0.89 -0.36 5.88; H21 1.97 -0.40 6.02; C22 0.19 0.89 5.90; H23 0.71 1.84 6.05; C24 -1.21 0.79 5.56; H25 -1.73 1.74 5.38; C26 -2.06 -0.32 6.13; H27 -2.99 -0.41 5.54; H28 -2.38 -0.06 7.16; C29 -1.30 -1.66 6.12; H30 -1.21 -2.08 7.14; H31 -1.85 -2.41 5.53; C32 0.08 -1.49 5.52; H33 0.62 -2.42 5.30; Ru(s) 1.38 -0.69 0.01; Ru(s) -1.37 -0.68 -0.09; Ru(s) 0.00 1.70 0.05; H(l) -3.04 3.31 2.56; H(l) 5.53 -1.66 2.52"}, "run_times": ["a search for a fragment's layers with the learned potential PET-MAD (208 atoms): 3,954 s on 16 vCPUs (AMD EPYC).", "anneals by molecular dynamics, and relaxations with a learned potential, and not DFT (136 atoms): 114 s on one shared H100.", "relaxations with a learned potential, and not DFT, 2 runs (136 to 169 atoms): 2 to 3 s each on one shared H100.", "rev-vdW-DF2 relaxation of a slab in our DFT code, 9 runs (136 to 169 atoms): 252 to 8,018 s each on 16 vCPUs (AMD EPYC, Intel Xeon).", "rev-vdW-DF2 single point on a slab in our DFT code, with a search for lower electronic states, 2 runs (136 atoms): 68 to 973 s each on 16 vCPUs (AMD EPYC).", "a search for a fragment's poses with the learned potential PET-MAD (133 atoms): 677 s on 16 vCPUs (AMD EPYC).", "a search for a fragment's poses among spectators with the learned potential PET-MAD (169 atoms): 624 s on 16 vCPUs (AMD EPYC).", "a run of our DFT code that needed more memory, 3 runs (136 to 169 atoms): 320 to 500 s each on 16 vCPUs (AMD EPYC, Intel Xeon).", "rev-vdW-DF2 single point on a slab in our DFT code, with a search for lower electronic states, 3 runs (136 to 169 atoms): 501 to 1,624 s each on 32 vCPUs (AMD EPYC, Intel Xeon).", "r²SCAN+rVV10 single point on a slab in our DFT code, with a search for lower electronic states, 2 runs (136 to 169 atoms): 523 to 1,417 s each on 16 vCPUs (AMD EPYC, Intel Xeon).", "optB88-vdW single point on a slab in our DFT code, with a search for lower electronic states, 2 runs (136 to 169 atoms): 159 to 294 s each on 16 vCPUs (AMD EPYC, Intel Xeon).", "RPBE single point on a slab in our DFT code, with a search for lower electronic states, 2 runs (136 to 169 atoms): 110 to 263 s each on 16 vCPUs (AMD EPYC, Intel Xeon).", "rev-vdW-DF2 force constants of an adsorbate by finite differences in our DFT code, 6 runs (169 atoms): 1,504 to 5,173 s each on 16 vCPUs (AMD EPYC, Intel Xeon)."]}